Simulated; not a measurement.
{"formula": "NdDyCr2O8", "space_group": "F222", "property": "band gap", "method": {"name": "HSE06, without phonons or spin–orbit coupling", "program": "our DFT code", "known_error": "In our tests on 44 magnetic insulators of 3d metals, HSE06 missed the measured gap, mostly an edge of absorption, by 0.7 eV on average, and was usually too wide."}, "notes": ["The least direct gap is taken within one spin.", "HSE06's band edges were sought on its k-mesh, at points where the ground state's bands lie at or near their edges, and where its own levels pointed to a narrower gap. So a place that symmetry doesn't fix is usually taken from those bands, and is only rough.", "Real 4f levels can lie within the gap, and absorb light below it.", "HSE06 can hold up moments and open a false gap in a compound that is really a metal, as many with one d electron or a mixed valence are.", "Coordinates of k are in the reciprocal axes of the conventional cell.", "The remaining notes are on the crystal's structure and ground state.", "Nd and Dy are calculated as trivalent, with their 4f electrons held in the core, so those moments and levels are left out. Their PAW files are pslibrary's, regenerated with an added f projector that was set by agreement with VASP.", "r²SCAN+U can choose the wrong magnetic order, or give one to a crystal that really has none.", "With a U, an order of the d orbitals can distort a crystal far more than it really does."], "values": {"band_gap_eV": 2.05, "gap_type": "indirect", "valence_top_at": "near k = (0.42, 0.97, 0)", "conduction_bottom_at": "Γ", "least_direct_gap_eV": 2.29, "least_direct_gap_at": "near k = (0, 0.5, 0)", "sizes_of_the_largest_moments_within_atomic_spheres_μB": {"Cr": 0.79}}, "structure": {"cell": {"a": 6.312, "b": 10.17, "c": 10.271}, "sites": [["Nd", "4a", 0, 0, 0], ["Dy", "4d", 0.25, 0.25, 0.75], ["Cr", "4b", 0, 0, 0.5], ["Cr", "4c", 0.25, 0.25, 0.25], ["O", "16k", 0.0744, 0.1583, 0.1649], ["O", "16k", 0.1673, 0.0905, 0.5938]], "relaxed_in": "r²SCAN+U (U = 1 eV on Cr)", "starting_structure": "a calculated one from the Alexandria database"}, "ground_state": {"method": "r²SCAN+U", "program": "our DFT code", "energy_above_hull_meV_per_atom": 8, "band_gap_eV": 0.39, "magnetic_order_without_4f_moments": "ferromagnetic"}, "notes_on_the_results": {"notes": ["Both edges belong to the majority spin.", "The remaining notes are on the crystal's structure and ground state.", "The crystal's structure is within 0.1 Å of space group I-4m2.", "The crystal's relaxation began in space group I-4m2 with 12 atoms in the primitive cell, and didn't keep that symmetry."]}, "run_times": {"this_property": ["Our DFT code, HSE06 single point with band energies (12 atoms, 45 k-points, bands at 9 k-points, spin-polarised): 7.6 min on 16 vCPUs (Intel Xeon)."]}}